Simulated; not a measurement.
{"formula": "Sr2ScNpO6", "space_group": "P2_1/c", "property": "relaxed structure and formation energy", "method": {"name": "r²SCAN", "program": "dft", "known_error": "On compounds of Pa to Cm in our tests, with or without rVV10, it missed over 50 measured formation enthalpies by 0.07 to 0.08 eV per atom and 147 volumes by 2.2% on average."}, "notes": ["A learned potential took the relaxation's first steps, and DFT finished it. No distortion of lower symmetry was looked for, except any that an order of spins or orbitals brings, so the crystal may be unstable against one.", "The values with spin–orbit coupling rest on a further run, with no atom moved and the spins started along c. All the others leave it out. With Pa to Cm we haven't tested the coupling's effect on the formation energy against measurement, and it can differ much between functionals and between programs.", "The hull is built from a list of measured and predicted phases of these elements, in the same method. Most of those were relaxed by a learned potential and then loosely by DFT, which in a few left the potential's cell as it was.", "In our tests the cohesive energies of 22 transition metals missed by 0.4 eV per atom on average, and a compound carries its elements' errors in proportion.", "In our tests the cohesive energies of Th to Cm missed by up to 1 eV per atom.", "A label such as O1 counts that element's sites, in the structure's order.", "Our list of phases has no other structure of this formula, so none was compared.", "A partly filled 5f shell has several states in r²SCAN, and a calculation can end in one that is up to 0.1 eV per atom above the lowest, with another gap and another ranking of the magnetic orders.", "The moments on neptunium are the spins alone, without the orbital moment, which opposes the spin and is usually as large or larger. The real moments on neptunium, and their order, may be quite different, or they may vanish.", "Neptunium has no stable isotope, so this crystal is radioactive.", "Its gap is called direct or indirect in the zone of the magnetic cell, which is twice as large as the crystal's primitive cell and folds its bands. r²SCAN puts the filled 5f levels of neptunium too high and the empty ones too low, so the real gap may be much wider than r²SCAN's, as it was by 1.5 to 2 eV in our tests of three dioxides.", "r²SCAN can choose the wrong magnetic order, or give one to a crystal that really has none."], "structure": {"cell": {"a": 5.852, "b": 5.884, "c": 10.143, "beta": 125.41}, "sites": [["Sr", "4e", 0.2423, 0.0355, 0.7493], ["Sc", "2a", 0, 0, 0], ["Np", "2d", 0.5, 0, 0.5], ["O", "4e", 0.1671, 0.2107, 0.4588], ["O", "4e", 0.2431, 0.7104, 0.4567], ["O", "4e", 0.3312, 0.0228, 0.2488]], "relaxed_in": "r²SCAN", "before_relaxation": {"source": "a calculated one from the Alexandria database", "space_group": "P2_1/c", "cell": {"a": 5.873, "b": 5.941, "c": 10.186, "beta": 125.11}, "sites": [["Sr", "4e", 0.2414, 0.0357, 0.7495], ["Sc", "2a", 0, 0, 0], ["Np", "2d", 0.5, 0, 0.5], ["O", "4e", 0.1692, 0.2117, 0.4582], ["O", "4e", 0.244, 0.7111, 0.4566], ["O", "4e", 0.3298, 0.0232, 0.2492]]}}, "values": {"formation_energy_eV_per_atom": -3.47, "energy_above_hull_meV_per_atom": 0, "cohesive_energy_eV_per_atom": 6.37, "band_gap_eV": 1.03, "gap_is_direct": true, "least_direct_gap_eV": 1.03, "density_g_per_cm3": 6.45, "volume_Å3_per_atom": 14.23, "magnetic_order": "antiferromagnetic", "kind_of_order_is_decided_in_this_method": true, "net_moment_μB_per_formula_unit": 0.0, "formation_energy_with_spin_orbit_eV_per_atom": -3.488, "band_gap_with_spin_orbit_eV": 0.96, "dimensions_of_bonding": 3, "is_polar": false, "nearest_neighbours_Å": {"Sc–O": 2.12, "Np–O": 2.14, "Sr–O": 2.51}, "neighbours": {"Sr": "8 O at 2.51 to 2.94 Å [2 more O at 3.33 to 3.38 Å]", "Sc": "6 O at 2.12 Å [ScO₆ octahedron]", "Np": "6 O at 2.14 Å [NpO₆ octahedron]", "O1": "1 Sc at 2.12 Å, 1 Np at 2.14 Å and 3 Sr (1 at 2.54, 1 at 2.83 and 1 at 2.91 Å)", "O2": "1 Sc at 2.12 Å, 1 Np at 2.14 Å and 3 Sr (1 at 2.55, 1 at 2.79 and 1 at 2.94 Å)", "O3": "1 Sc at 2.12 Å, 1 Np at 2.14 Å and 2 Sr at 2.51 and 2.65 Å"}, "shortest_distances_of_other_pairs_Å": {"Sr–Sc": 3.42, "Sr–Np": 3.43}, "lowest_mixture_of_other_formulas": [{"formula": "SrSc2O4", "space_group": "Pnma", "share_of_atoms": 0.35, "formation_energy_eV_per_atom": -3.647, "structure_is_from": "the Materials Project"}, {"formula": "Sr2Np2O7", "space_group": "P2_1/m", "share_of_atoms": 0.275, "formation_energy_eV_per_atom": -3.414, "structure_is_by_analogy": true}, {"formula": "Sr3NpO6", "space_group": "R-3", "share_of_atoms": 0.25, "formation_energy_eV_per_atom": -3.258, "structure_is_from": "Alexandria"}, {"formula": "SrNpO3", "space_group": "Pnma", "share_of_atoms": 0.125, "formation_energy_eV_per_atom": -3.433, "structure_is_from": "OQMD"}], "energy_above_that_mixture_meV_per_atom": -10}, "notes_on_the_results": {"notes": ["The lowest orders that were compared lie within 1 meV per magnetic atom of each other, so in this method the crystal would order only below about 10 K, if at all, unless other pairs of spins couple more strongly.", "Through its 8 O, Sr shares faces with 1 Sc and 1 Np, edges with 4 Sr, 2 Sc and 2 Np, and corners with 6 Sr, 1 Sc and 1 Np. Through its 6 O, Sc shares faces with 2 Sr, edges with 4 Sr, and corners with 2 Sr and 6 Np. Through its 6 O, Np shares faces with 2 Sr, edges with 4 Sr, and corners with 2 Sr and 6 Sc.", "The formation energy is relative to fcc Sr (ferromagnetic in r²SCAN, unlike the real metal; the moments lower that metal by about 8 meV per Sr atom), hcp Sc (ferromagnetic in r²SCAN, unlike the real metal; the moments lower that metal by about 40 meV per Sc atom), α-Np and O₂ molecules.", "The relaxed crystal is itself among the listed phases, one from Alexandria."]}, "run_times": {"relaxation_and_ground_state": ["The learned potential PET-OMat, first guess at the structure, which DFT may not use (20 atoms): 9 s on 4 vCPUs (AMD EPYC).", "r²SCAN single point, 3 runs (20 atoms, 36 k-points): from 6 s (light settings) to 88 s (spin-polarised) on 4 vCPUs (AMD EPYC), summing to 2.0 min.", "r²SCAN single point, 22 runs (spin-polarised): from 17 s (20 atoms, 48 k-points, light settings) to 2.9 min (40 atoms, 80 k-points) on 16 vCPUs (Intel Xeon), summing to 25 min.", "r²SCAN relaxation (20 atoms, 72 k-points, spin-polarised, 6 steps): 2.8 min on 16 vCPUs (Intel Xeon).", "r²SCAN single point with band energies, 3 runs (40 atoms, spin-polarised): from 75 s (12 k-points, bands at 11 k-points) to 4.0 min (80 k-points, bands at 55 k-points) on 16 vCPUs (Intel Xeon), summing to 8.9 min.", "r²SCAN+SOC single point with band energies (40 atoms, 12 k-points, bands at 11 k-points): 11 min on 16 vCPUs (Intel Xeon).", "Together these used 13 vCPU-hours."]}}